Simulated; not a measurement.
{"formula": "Mg2PtGe", "space_group": "P6_3/mmc", "property": "relaxed structure and formation energy", "method": {"name": "r²SCAN", "program": "dft", "known_error": "On alloys and other crystals with few anions or none in our tests, it missed measured formation enthalpies by 0.05 eV per atom and volumes by 1.5% on average. Its competing phases and elements may have used one too. Put on one zero, their energies agreed within 0.13 meV per atom in nine of ten, but about one magnetic run in fifty ended in another state."}, "notes": ["A learned potential took the relaxation's first steps, and DFT finished it. No distortion of lower symmetry was looked for, except any that an order of spins or orbitals brings, so the crystal may be unstable against one.", "The values with spin–orbit coupling rest on a further run, with no atom moved. All the others leave it out.", "The hull is built from a list of measured and predicted phases of these elements, in the same method. Most of those were relaxed by a learned potential and then loosely by DFT, which in a few left the potential's cell as it was.", "In our tests the cohesive energies of 22 transition metals missed by 0.4 eV per atom on average, and a compound carries its elements' errors in proportion.", "The states at the Fermi level are averaged over about 0.1 eV.", "The formation energy is relative to hcp Mg, fcc Pt and diamond Ge.", "Our list of phases has no other structure of this formula, so none was compared."], "values": {"formation_energy_eV_per_atom": -0.608, "energy_above_hull_meV_per_atom": 11, "cohesive_energy_eV_per_atom": 3.85, "band_gap_eV": 0.0, "states_at_fermi_level_per_eV_per_atom": 0.18, "unenhanced_sommerfeld_coefficient_mJ_per_K2_per_mol_of_atoms": 0.42, "density_g_per_cm3": 7.46, "volume_Å3_per_atom": 17.61, "magnetic_order": "none", "formation_energy_with_spin_orbit_eV_per_atom": -0.6, "band_gap_with_spin_orbit_eV": 0.0, "states_at_fermi_level_with_spin_orbit_per_eV_per_atom": 0.18, "dimensions_of_bonding": 3, "is_polar": false, "nearest_neighbours_Å": {"Pt–Ge": 2.53, "Mg–Pt": 2.82}, "neighbours": {"Mg": "4 Pt (1 at 2.82 and 3 at 2.90 Å), 4 Mg (1 at 2.82 and 3 at 2.90 Å) and 3 Ge at 2.90 Å", "Pt": "3 Ge at 2.53 Å and 8 Mg (2 at 2.82 and 6 at 2.90 Å)", "Ge": "3 Pt at 2.53 Å and 6 Mg at 2.90 Å"}, "lowest_mixture_of_other_formulas": [{"formula": "Mg3Pt2Ge2", "space_group": "Pbcm", "share_of_atoms": 0.656, "formation_energy_eV_per_atom": -0.648, "structure_is_by_analogy": true}, {"formula": "Mg2Ge", "space_group": "Fm-3m", "share_of_atoms": 0.188, "formation_energy_eV_per_atom": -0.351, "structure_is_from": "the Materials Project"}, {"formula": "Mg3Pt2", "space_group": "C2/c", "share_of_atoms": 0.156, "formation_energy_eV_per_atom": -0.82, "structure_is_from": "our own calculations"}], "energy_above_that_mixture_meV_per_atom": 11}, "structure": {"cell": {"a": 4.383, "c": 8.468}, "sites": [["Mg", "4f", "1/3", "2/3", 0.5832], ["Pt", "2c", "1/3", "2/3", 0.25], ["Ge", "2b", 0, 0, 0.25]], "relaxed_in": "r²SCAN", "before_relaxation": {"source": "a calculated one, made by putting other elements into a structure from the Materials Project or the Crystallography Open Database and relaxing it with the learned potential PET-OMat", "space_group": "P6_3/mmc", "cell": {"a": 4.404, "c": 8.569}, "sites": [["Mg", "4f", "1/3", "2/3", 0.5812], ["Pt", "2c", "1/3", "2/3", 0.25], ["Ge", "2b", 0, 0, 0.25]]}}, "notes_on_the_results": {"notes": ["The relaxed crystal is itself among the listed phases, one built by analogy with a form of Mg₂PtSi.", "No moments survive from a start with parallel spins."]}, "run_times": {"relaxation_and_ground_state": ["The learned potential PET-MAD, first guess at the structure, which DFT may not use (8 atoms): 13 s on 4 vCPUs (AMD EPYC).", "r²SCAN single point, 4 runs (8 atoms): from 7 s (320 k-points, light settings) to 12 s (726 k-points) on 4 vCPUs (AMD EPYC), summing to 36 s.", "r²SCAN relaxation (8 atoms, 405 k-points, 5 steps): 18 s on 4 vCPUs (AMD EPYC).", "r²SCAN relaxation (8 atoms, 726 k-points, 4 steps): 10 s on 16 vCPUs (AMD EPYC).", "r²SCAN single point with band energies (8 atoms, 405 k-points, bands at 147 k-points): 21 s on 4 vCPUs (AMD EPYC).", "r²SCAN single point with density of states (8 atoms, 196 k-points, 1,568-point k-mesh for the density of states): 15 s on 4 vCPUs (AMD EPYC).", "r²SCAN+SOC single point with density of states (8 atoms, 196 k-points, 1,568-point k-mesh for the density of states): 16 s on 16 vCPUs (AMD EPYC).", "Together these used 14 vCPU-minutes."]}}